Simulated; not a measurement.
{"formula": "GdCrIrO6", "space_group": "P-31c", "property": "effective masses", "method": {"name": "r²SCAN+U without spin–orbit coupling or phonons, as the bare bands' conductivity masses, averaged over each edge's carriers at 300 K", "program": "The DFT code and BoltzTraP2 26.3.1", "known_error": "We have no test on magnets, whose masses depend strongly on the functional and the U."}, "notes": ["A carrier's mass is the harmonic mean over directions.", "The distance to the next band is the least at one k-point, among the states within 0.1 eV of the edge.", "A density-of-states mass is that of one band with both spins which would hold as many carriers.", "Spin–orbit coupling on its heavy atoms can change the masses markedly.", "The moments are held in their order, which a real crystal may have lost at 300 K. Another order, even of nearly the same energy, can halve or double a heavy mass.", "These masses can depend strongly on the U, and with the same U two codes differed by a quarter in one of our tests. Real carriers in such a crystal may hop as small polarons, which are left out.", "Coordinates of k are in the reciprocal axes of the conventional cell.", "The remaining notes are on the crystal's structure and ground state.", "The magnetic orders were compared without spin–orbit coupling, which is strong on Ir, and can change which is lowest.", "r²SCAN+U can choose the wrong magnetic order, or give one to a crystal that really has none."], "caution": "Some of these results are doubtful; see the notes after them.", "structure": {"cell": {"a": 5.102, "c": 9.819}, "sites": [["Gd", "2b", 0, 0, 0], ["Cr", "2c", "1/3", "2/3", 0.25], ["Ir", "2d", "2/3", "1/3", 0.25], ["O", "12i", 0.0022, 0.3654, 0.6419]], "relaxed_in": "r²SCAN+U (U = 1 eV on Cr)", "starting_structure": "a calculated one from the Open Quantum Materials Database"}, "values": {"electron_mass_mₑ": 1.1, "electron_masses_by_direction_mₑ": {"in the ab plane": 1.9, "along c": 0.65}, "electron_density_of_states_mass_mₑ": 0.75, "effective_density_of_conduction_states_at_300_K_per_cm3": 1.6e+19, "conduction_bottom_at": "Γ", "distance_to_the_next_conduction_band_of_its_spin_eV": 0.26, "distance_to_the_conduction_bottom_of_the_other_spin_eV": 3.19, "hole_mass_mₑ": 1.9, "hole_masses_by_direction_mₑ": {"in the ab plane": 2.2, "along c": 1.6}, "hole_density_of_states_mass_mₑ": 3.0, "effective_density_of_valence_states_at_300_K_per_cm3": 1.3e+20, "valence_top_at": "near k = (0.64, −0.29, 0.45)", "distance_to_the_next_valence_band_of_its_spin_eV": 0.0, "distance_to_the_valence_top_of_the_other_spin_eV": 0.32}, "ground_state": {"method": "r²SCAN+U", "program": "dft", "energy_above_hull_meV_per_atom": 51, "magnetic_order": "ferrimagnetic"}, "notes_on_the_results": {"notes": ["Two bands of one spin meet at the valence top, to within 5 meV.", "The gap of these bands, 0.16 eV, is well under HSE06's, 0.88, but HSE06 can overstate the gaps of such compounds, so either may be the nearer.", "The real crystal may be a metal, without these band edges.", "The remaining notes are on the crystal's structure and ground state.", "The crystal has moments on Ir, which has no U, and in our tests on such compounds so narrow a gap in r²SCAN+U was typically a seventh of HSE06's."]}, "run_times": {"this_property": ["r²SCAN+U single point with band energies, 6 runs (18 atoms, 256 k-points, spin-polarised): from 15 s (bands at 99 k-points) to 64 s (bands at 320 k-points) on 16 vCPUs, summing to 3.1 min.", "BoltzTraP2, band interpolation and Boltzmann transport (18 atoms, 9 bands, 318 irreducible k-points): 7 s on 4 vCPUs (Intel Xeon).", "Together these used 51 vCPU-minutes."]}}